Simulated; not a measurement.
{"material": "amorphous Ge₂₁In₅Se₇₄", "family": "selector and phase-change alloys", "design": {"base": "Se", "second": "Ge", "second_percent": 21, "third": "In", "third_percent": 5, "fourth": null, "fourth_percent": 0}, "nominal_atomic_percent": {"Ge": 21.0, "In": 5.0, "Se": 74.0}, "method": "A learned potential (a NEP) cooled 6 melts of about 100 atoms (starting temperature 1200 K) at 0.7 K/ps, under 0.3 GPa, and another, PET-MAD, annealed them. r²SCAN+rVV10 then relaxed each glass's atoms and volume at 0 K. The melts were cooled under a load, which was chosen to bring six trial glasses near their measured densities. So fast a quench leaves more disorder than a real glass has, and the composition may really crystallise or unmix. VASP then calculated the cells in r²SCAN+rVV10 at one k-point, without spin. A cell counts as relaxed if no force is over 0.15 eV/Å. A learned potential proposes how the ions follow a strain or a field, and directions in which it slides are pinned. That can leave one cell's modulus a fifth too high. The moduli are Voigt's averages, an upper bound. Neighbours are counted within 0.4 Å of the sum of their covalent radii but not across four-membered rings, and their means are over the atoms. The mean bond length averages each kind of bond's median. The formation energy is from the elements' crystals and molecules, whose runs had their own cutoff and k-meshes, with no correction. The electrons' responses are plain r²SCAN's. The spectrum is of independent electrons on a finer mesh, with the empty bands raised by HSE06's shift. Tauc's line is fitted where α is 100,000 to 400,000 per cm. The index is at 1550 nm, from that spectrum alone. The index leaves out the defects' absorption, below the Tauc gap or under 0.25 eV in r²SCAN. A nearly gapless cell's index can be a fifth from the others'.", "check_against_measurements": {"summary": "Against measurements on chalcogenide films and glasses, this method's mean error, and its root-mean-square error in a change, were: density 3% low and 4% (32 cases, and 1 with no value); Young's modulus 14% low and 20% (32 cases); index 7% high and 11% (18 cases); dielectric constant κ 4% high and 24% (8 cases, and 2 with no value); Tauc gap 22% low and 29% (27 cases). Over amorphous materials of all sorts, they were 1% high and 2% for 50 bond lengths, and 1% high and 13% for 53 coordination numbers. Between like materials the Tauc gap did no better than predicting no change. There were too few cases to judge dielectric constant κ. No formation energy or thermal conductivity was compared.", "properties": {"density": {"bar": "met", "least_change_taken_as_resolved": "10%"}, "Young's modulus": {"bar": "missed, with an error in a change of 20%, against a bar of 13% and 44% for predicting no change", "least_change_taken_as_resolved": "22%"}, "refractive index": {"bar": "missed, with an error in a change of 11%, against a bar of 3.5% and 22% for predicting no change", "least_change_taken_as_resolved": "13%"}, "mean bond length": {"bar": "missed, with an error in a change of 2.7% among films, against a bar of 2% and 22% for predicting no change", "least_change_taken_as_resolved": "4%"}, "mean coordination number": {"bar": "missed, with an error in a change of 13% (15% among films), against a bar of 10% and 69% for predicting no change", "least_change_taken_as_resolved": "17%"}}, "failed": {"Tauc gap, between like materials": "an error in a change of 29%, against a bar of 9% and 24% for predicting no change"}}, "remarks": ["Tauc's line is fitted to the cells' mean r²SCAN spectrum of independent electrons, raised by that much, where α is 100,000 to 400,000 cm⁻¹."], "density_g_per_cm3": {"mean": 4.308, "standard_error": 0.03, "cells": 6}, "youngs_modulus_gpa": {"mean": 15.776, "standard_error": 0.637, "cells": 6}, "refractive_index": {"mean": 2.52, "standard_error": 0.042, "cells": 4}, "tauc_gap_ev": {"mean": 1.649, "standard_error": 0.089, "cells": 4}, "mean_coordination": {"mean": 2.56, "standard_error": 0.015, "cells": 6}, "mean_bond_length_angstrom": {"mean": 2.414, "standard_error": 0.004, "cells": 6}, "formation_energy_ev_per_atom": {"mean": -0.179, "standard_error": 0.007, "cells": 6}, "reuss_lower_bound_on_youngs_modulus_gpa": 14.126, "neighbours": {"Ge": {"Se": {"number": 4.0, "median_distance_angstrom": 2.381}}, "In": {"Se": {"number": 4.033, "median_distance_angstrom": 2.627}}, "Se": {"Ge": {"number": 1.135, "median_distance_angstrom": 2.381}, "In": {"number": 0.273, "median_distance_angstrom": 2.627}, "Se": {"number": 0.644, "median_distance_angstrom": 2.351}}}, "spectrum": {"note": "Near and below the gap it includes the defect states that so fast a quench leaves.", "photon_energy_ev": [0.6, 1.1, 1.6, 2.1, 2.6, 3.1, 3.6, 4.1, 4.6], "epsilon_2": [3.868, 1.738, 1.065, 1.081, 3.044, 5.081, 6.08, 5.882, 5.798]}, "notes_on_the_results": {"remarks": ["Cell 1 gave no response to a field. Its gap in r²SCAN is under 0.25 eV, which is too narrow for a finite field.", "Cell 2 gave no response to a field. Its gap in r²SCAN is under 0.25 eV, which is too narrow for a finite field.", "Cell 4 gave no response to a field. Its gap in r²SCAN is under 0.25 eV, which is too narrow for a finite field.", "HSE06's highest filled and lowest empty levels at Γ, which may be a defect's, lie 0.22, 0.32, 1.28, 0.35 eV apart in the cells. It puts the six levels on each side of the gap 0.50 eV further apart, on average, than r²SCAN does.", "The cells' own indices are 2.494, 2.432, 2.632, 2.519, and those cells' mean density is 4.303 g/cm³."]}, "run_times": ["melt and quench on a learned NEP in LAMMPS, and an anneal on PET-MAD-S 1.6, 6 runs (98 to 102 atoms): 966 to 1,150 s each on 4 vCPUs (AMD EPYC).", "r²SCAN+rVV10 relaxation in VASP, 6 runs (98 to 102 atoms): 668 to 2,832 s each on 16 vCPUs (AMD EPYC).", "r²SCAN response to a field in VASP, with no result, 3 runs: 81 to 267 s each on 16 vCPUs (AMD EPYC, Intel Xeon).", "r²SCAN+rVV10 elastic constants in VASP, 6 runs (98 to 102 atoms): 741 to 2,376 s each on 16 vCPUs (AMD EPYC, Intel Xeon).", "HSE06 levels in VASP, 4 runs (98 to 102 atoms): 224 to 280 s each on 16 vCPUs (AMD EPYC).", "r²SCAN optical spectrum in VASP, 4 runs (98 to 102 atoms): 642 to 1,061 s each on 16 vCPUs (AMD EPYC).", "r²SCAN response to a field in VASP (98 atoms): 1,925 s on 16 vCPUs (AMD EPYC).", "r²SCAN+rVV10 force constants in VASP (98 atoms): 491 s on 16 vCPUs (AMD EPYC)."]}